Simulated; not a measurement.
{"formula": "ScMnCu4Al2", "space_group": "P4/mmm", "property": "magnetocrystalline anisotropy and orbital moments", "method": {"name": "r²SCAN with spin–orbit coupling, in the projected form, by second variation, summed by tetrahedra", "program": "dft", "known_error": "On 20 ferromagnetic metals in our tests, given their measured structures and orders, it had the measured easy direction for 16 and the anisotropy constant within a factor of two for 10, but another order can reverse its sign. r²SCAN has no unique form for spins that can tilt. On 60 random magnets with small cells, in the DFT code but with smearing, older PAW data and coarser k-meshes, the spin–orbit part in its multicollinear form, which we trust less, differed from the projected form's by a median of 21%, and had the other sign for 6. In the projected form, second variation came within 10% of self-consistent runs for 56 of the 58 of those that had both."}, "notes": ["The anisotropy is for 0 K, and includes the dipolar energy. We haven't tested the orbital moments against measurements.", "An element's sites are numbered as they come in the structure.", "The remaining notes are on the crystal's structure and ground state.", "r²SCAN can give a metal moments that are too large, or that the real one lacks, and can choose the wrong order."], "values": {"anisotropy_constant_MJ_per_m3": -0.092, "anisotropy_energy_meV_per_magnetic_atom": -0.064, "easy_plane_at_right_angles_to": "c", "direction_is_clear_of_the_k_point_error": true, "field_that_turns_it_out_of_the_plane_T": 0.59, "spin_magnetisation_T": 0.39, "orbital_moments_μB": {"spins along c": {"Sc": 0.004, "Mn": 0.006}, "spins along a": {"Sc": -0.002, "Mn": 0.006}}}, "structure": {"cell": {"a": 4.28, "c": 6.038}, "sites": [["Sc", "1a", 0, 0, 0], ["Mn", "1d", 0.5, 0.5, 0.5], ["Cu", "4i", 0, 0.5, 0.2635], ["Al", "1b", 0, 0, 0.5], ["Al", "1c", 0.5, 0.5, 0]], "relaxed_in": "r²SCAN", "starting_structure": "a calculated one from the Open Quantum Materials Database"}, "ground_state": {"method": "r²SCAN", "program": "dft", "energy_above_hull_meV_per_atom": 41, "magnetic_order": "ferromagnetic"}, "notes_on_the_results": {"notes": ["Spin–orbit coupling is added to the collinear state by second variation. In r²SCAN the spin moments within atomic spheres are Sc −0.04, Mn 3.79, Al2 −0.04 μB.", "The spins lie in the plane at right angles to c. Along c they cost 0.064 meV per magnetic atom more, so K = −0.092 MJ/m³, to within about 0.004 from the k-points and how they are summed.", "In meV per magnetic atom, the energy along a less that along c is made of −0.042 from spin–orbit coupling in second variation with smearing, +0.003 from removing the smearing and −0.025 from the dipolar fields between the atoms (without a sample's shape). Half the change in each element's spin–orbit energy is Sc +0.003, Mn −0.019, Cu −0.026, Al +0.001. That splits what two elements cause together equally between them, and would add up to the first part if second order were exact.", "Orbital moments are means over a site's atoms, projected on orthogonalised (Löwdin) atomic orbitals, in second variation, and positive where parallel to the atom's spin.", "As a magnet it has no easy axis, and so no magnetic hardness.", "The dipolar part is summed over the spin density of the run without spin–orbit coupling. It leaves out each atom's field on itself, taking an atom to be all the points that lie nearest to it.", "In its projected form, r²SCAN sees the spin density only along the direction that is being tested, so a tilt of the spins away from that direction has no exchange field.", "The finest k-mesh has 3,456 points. The directions' energies are summed on it by tetrahedra, which have no smearing but converge more slowly with the k-mesh. The density, the spin and orbital moments and the elements' shares have a Gaussian smearing of 0.1 eV. The PAW data and the cutoff, of 528 eV, are the defaults of the DFT code."]}, "run_times": {"this_property": ["r²SCAN single point (8 atoms, 432 k-points, spin-polarised): 18 s on 4 vCPUs (Intel Xeon).", "NumPy and SciPy, dipolar sum over the spin density: 4 s on 4 vCPUs (Intel Xeon).", "r²SCAN single point with force-theorem magnetic anisotropy, continued from the converged state (8 atoms, 432 k-points, 3,456-point k-mesh for the non-self-consistent bands, spin-polarised): 2.6 min on 4 vCPUs (Intel Xeon).", "Together these used 12 vCPU-minutes."]}}